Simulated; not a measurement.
{"formula": "Cu2CdGeTe2S2", "space_group": "C2", "property": "elastic stiffness", "method": {"name": "r²SCAN, from the stresses under strains of about 1% with the atoms relaxed, at 0 K", "program": "dft", "known_error": "In our tests of r²SCAN on semiconductors and insulators without moments, the bulk modulus was typically 6% from the measured one (167 crystals), and the shear modulus 4%, mostly too high (57)."}, "notes": ["The constants are the independent ones, in Voigt's notation, with x along a and y in the plane of a and b.", "The first three moduli are a polycrystal's, as Hill's means of Reuss's and Voigt's bounds, and they give the sound speeds and the Debye temperature. The hydrostatic bulk modulus is a single crystal's, in the limit of zero pressure. The minimum conductivity is Cahill's estimate of what vibrations alone would carry in the same solid fully disordered, at high temperature, and isn't the crystal's.", "An elastically stable crystal can still have unstable vibrations.", "The values leave out spin–orbit coupling.", "The remaining notes are on the crystal's structure and ground state.", "The ground state's two gaps alone don't show whether spin–orbit coupling has inverted the bands.", "r²SCAN puts Cu's and Ag's filled d levels too high, so such a compound's gap is typically 0.6 to 1.1 eV too narrow, and can close."], "structure": {"cell": {"a": 12.505, "b": 5.831, "c": 5.839, "beta": 116.08}, "sites": [["Cu", "4c", 0.2502, 0, 0.3031], ["Cd", "2a", 0, 0.479, 0], ["Ge", "2b", 0, 0.0397, 0.5], ["Te", "4c", 0.142, 0.7794, 0.8721], ["S", "4c", 0.1306, 0.2427, 0.3984]], "relaxed_in": "r²SCAN", "starting_structure": "a calculated one from the Open Quantum Materials Database"}, "values": {"bulk_modulus_GPa": 62.3, "shear_modulus_GPa": 25.6, "young_modulus_GPa": 67.5, "poisson_ratio": 0.32, "elastically_stable": true, "elastic_constants_GPa": {"C11": 94.0, "C12": 51.8, "C13": 39.2, "C22": 85.2, "C23": 52.6, "C33": 94.3, "C44": 34.6, "C55": 23.0, "C66": 37.0, "C15": -10.5, "C25": 1.6, "C35": 7.8, "C46": 0.4}, "density_g_per_cm3": 5.48, "hydrostatic_bulk_modulus_GPa": 62.3, "bulk_modulus_bounds_GPa": [62.3, 62.3], "shear_modulus_bounds_GPa": [23.6, 27.6], "universal_anisotropy_index": 0.85, "bulk_over_shear_modulus": 2.43, "young_moduli_along_x_y_z_GPa": [54.9, 44.0, 57.8], "linear_compressibilities_along_x_y_z_per_TPa": [5.71, 4.87, 5.48], "longitudinal_sound_speed_km_per_s": 4.19, "transverse_sound_speed_km_per_s": 2.16, "mean_sound_speed_km_per_s": 2.42, "debye_temperature_K": 250, "minimum_lattice_thermal_conductivity_W_per_m_K": 0.57}, "ground_state": {"method": "r²SCAN", "program": "dft", "energy_above_hull_meV_per_atom": 41, "magnetic_order": "none"}, "run_times": {"this_property": ["r²SCAN relaxation in a fixed cell for the elastic constants, 8 runs (8 atoms, 12×12×12 k-mesh): from 3.2 min (5 steps) to 8.9 min (6 steps) on 16 vCPUs (AMD EPYC), summing to 48 min."]}}